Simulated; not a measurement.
{"formula": "Ti4VPd3", "space_group": "P4/mmm", "property": "relaxed structure and formation energy", "method": {"name": "r²SCAN", "program": "dft", "known_error": "On magnetic metals in our tests, it missed measured formation enthalpies by 0.08 eV per atom and volumes by 2% on average. Its competing phases and elements may have used any of our builds. Put on one zero, their energies agreed within 0.13 meV per atom in nine of ten, but about one magnetic run in fifty ended in another state."}, "notes": ["A learned potential took the relaxation's first steps, and DFT finished it. No distortion of lower symmetry was looked for, except any that an order of spins or orbitals brings, so the crystal may be unstable against one.", "The hull is built from a list of measured and predicted phases of these elements, in the same method. Most of those were relaxed by a learned potential and then loosely by DFT, which in a few left the potential's cell as it was.", "In our tests the cohesive energies of 22 transition metals missed by 0.4 eV per atom on average, and a compound carries its elements' errors in proportion.", "The states at the Fermi level are averaged over about 0.1 eV.", "A label such as Ti1 counts that element's sites, in the structure's order.", "The formation energy is relative to ω-Ti (lower in r²SCAN than its usual form), bcc V and fcc Pd (ferromagnetic in r²SCAN, unlike the real metal; the moments lower that metal by about 10 meV per Pd atom).", "Our list of phases has no other structure of this formula, so none was compared.", "r²SCAN can give a metal moments that are too large, or that the real one lacks, and can choose the wrong order."], "caution": "Some of these results are doubtful; see the notes after them.", "values": {"formation_energy_eV_per_atom": -0.409, "energy_above_hull_meV_per_atom": 44, "cohesive_energy_eV_per_atom": 4.87, "band_gap_eV": 0.0, "states_at_fermi_level_per_eV_per_atom": 0.92, "unenhanced_sommerfeld_coefficient_mJ_per_K2_per_mol_of_atoms": 2.16, "density_g_per_cm3": 7.55, "volume_Å3_per_atom": 15.44, "magnetic_order": "antiferromagnetic", "kind_of_order_is_decided_in_this_method": false, "net_moment_μB_per_formula_unit": 0.0, "dimensions_of_bonding": 3, "is_polar": false, "nearest_neighbours_Å": {"Ti–V": 2.65, "Ti–Pd": 2.72}, "neighbours": {"Ti1": "4 V at 2.65 Å, 4 Pd at 2.72 Å and 5 Ti (4 at 2.95 and 1 at 3.27 Å)", "Ti2": "8 Pd (4 at 2.78 and 4 at 2.80 Å) and 4 Ti at 2.95 Å [cuboctahedron]", "V": "8 Ti at 2.65 Å and 4 V at 2.95 Å", "Pd1": "8 Ti at 2.78 Å and 4 Pd at 2.95 Å [cuboctahedron]", "Pd2": "8 Ti (4 at 2.72 and 4 at 2.80 Å) and 4 Pd at 2.95 Å"}, "shortest_distances_of_other_pairs_Å": {"V–Pd": 3.38}, "lowest_mixture_of_other_formulas": [{"formula": "Ti2VPd", "space_group": "P4/mmm", "share_of_atoms": 0.5, "formation_energy_eV_per_atom": -0.352, "structure_is_from": "OQMD"}, {"formula": "Ti2Pd3", "space_group": "Cmcm", "share_of_atoms": 0.312, "formation_energy_eV_per_atom": -0.616, "structure_is_from": "the Materials Project"}, {"formula": "Ti2Pd", "space_group": "I4/mmm", "share_of_atoms": 0.188, "formation_energy_eV_per_atom": -0.453, "structure_is_from": "the Materials Project"}], "energy_above_that_mixture_meV_per_atom": 44}, "structure": {"cell": {"a": 2.955, "c": 14.151}, "sites": [["Ti", "2g", 0, 0, 0.1154], ["Ti", "2g", 0, 0, 0.3705], ["V", "1c", 0.5, 0.5, 0], ["Pd", "1d", 0.5, 0.5, 0.5], ["Pd", "2h", 0.5, 0.5, 0.2389]], "relaxed_in": "r²SCAN", "before_relaxation": {"source": "a calculated one from the Alexandria database", "space_group": "P4/mmm", "cell": {"a": 2.931, "c": 14.534}, "sites": [["Ti", "2g", 0, 0, 0.1155], ["Ti", "2g", 0, 0, 0.3712], ["V", "1c", 0.5, 0.5, 0], ["Pd", "1d", 0.5, 0.5, 0.5], ["Pd", "2h", 0.5, 0.5, 0.2415]]}}, "notes_on_the_results": {"notes": ["The magnetic order is undecided, since the lowest states are too close to rank with confidence."]}, "run_times": {"relaxation_and_ground_state": ["The learned potential PET-OMat, first guess at the structure, which DFT may not use (8 atoms): 10 s on 4 vCPUs (AMD EPYC).", "r²SCAN single point, 8 runs: from 8 s (8 atoms, 288 k-points, light settings) to 46 s (8 atoms, 864 k-points, spin-polarised) on 4 vCPUs (AMD EPYC), summing to 2.9 min.", "r²SCAN single point, 10 runs (spin-polarised): from 13 s (16 atoms, 144 k-points, light settings) to 2.4 min (32 atoms, 256 k-points) on 16 vCPUs (AMD EPYC), summing to 6.3 min.", "r²SCAN relaxation, 2 runs (spin-polarised): 16 s (8 atoms, 324 k-points, 5 steps) and 1.9 min (32 atoms, 96 k-points, 6 steps) on 16 vCPUs (AMD EPYC).", "r²SCAN single point, 4 runs (16 atoms, 144 k-points, spin-polarised, light settings): 39 to 56 s each on 4 vCPUs (AMD EPYC), summing to 3.2 min.", "r²SCAN single point with band energies (16 atoms, 512 k-points, bands at 126 k-points, spin-polarised): 52 s on 16 vCPUs (AMD EPYC).", "Together these used 2.9 vCPU-hours."]}}